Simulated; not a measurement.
{"formula": "Al2O3", "crystal": "Al2O3", "space_group": "R-3c", "property": "how much a point defect lowers the lattice thermal conductivity", "of": {"defect": "Be on Al's site", "site": "12c (0, 0, 0.1482)", "charge": 3, "unpaired_electrons": 0, "guest's_distance_from_that_site_in_r²SCAN_Å": 0.77, "masses_amu": {"Be": 9.0, "Al": 27.0}, "1e20_per_cm3_as_percent_of_the_atoms": 0.085}, "series": ["Defects on Al's site in Al2O3, at a charge of +3, as scatterers of heat", "Be on Al's site in Al2O3, at each charge, as a scatterer of heat", "Be on Al's site in different crystals, at a charge of +3, as a scatterer of heat"], "method": {"programs": "VASP 6.6.1 for the forces, phono3py 4.13 for three-phonon scattering and the Boltzmann equation, FourPhonon 1.3 for four-phonon scattering, and our own scripts for the sum over the three lowest branches, isotope scattering (by Tamura's formula), relaxations, force constants and T-matrix", "steps": ["The defect's spin and starting structure were taken from a separate search of ours in VASP, among several structures.", "It was relaxed in r²SCAN in supercells of 80 and 160 sites, and from r²SCAN's structure in HSE06 and in PBEsol in 80, each at that method's own lattice constants, in a uniform background charge. Its distances and stretching constants are given for the large supercell in r²SCAN, and for the small one in the other two.", "In each of those, force constants were calculated for the guest and its first neighbours, and for any far-moved or spin-bearing atoms and their neighbours, by moves of ±0.02 Å, with symmetry used for equivalent atoms. In r²SCAN's small supercell that was done for the nearest 15 atoms, out to about the second neighbours, and every method takes the outer ones' part from there. In r²SCAN's large supercell it was also done for 6 atoms at the ends of the bonds beyond those that the strain weakens most, and every method takes their part from there. HSE06 and PBEsol take the change from the small supercell to the large one from r²SCAN. Further out, to about 8 Å, the change in the force constants comes from the defect's strain and the pure crystal's third-order constants.", "Each phonon's rate of scattering is the T-matrix's, which holds to all orders for one defect in an endless crystal (after Mingo and others, 2010). It's averaged over the defect's orientations, multiplied by the concentration, and added to the phonon's other rates. A rate that is given for a frequency is a weighted mean over the phonons within about 12% of it, each scaled to it as the fourth power (or within about 20% and as the square, for the pure crystal's). So near a sharp resonance it can be far from the rate at that very frequency. Mass and bonds interfere, so their separate parts don't add up to the whole. A resonance here is a frequency at which one scattering channel's phase shift rises through an odd multiple of π/2, where that channel scatters as strongly as it can. It may be sharp or very broad, and is counted only if the shift goes on by at least 0.1π before it falls back. The shifts are found with the crystal's spectrum smoothed over about 0.2% of its highest frequency, so a resonance that needs a sharper feature of that spectrum, such as a flat band's edge, isn't counted. In 200 tests on coarser grids of frequencies and wavevectors, 96% gave the same result within 3%. In the others the lowest resonance moved by up to 60%, or was found on only one grid.", "The pure crystal was relaxed in each method, at 0 K and with no thermal expansion. HSE06's was relaxed in r²SCAN with the hybrid's change in the forces and stress added, as found in a supercell of 80 atoms.", "Its harmonic force constants come from moving each atom by ±0.02 Å, in r²SCAN in a supercell of 160 atoms. HSE06's and PBEsol's are those, plus the method's own difference from r²SCAN in 80 atoms. Each supercell has one k-point, away from Γ, and a cutoff of 420 eV. The dipoles' long-range part has VASP's Born charges in PBEsol, and the electronic permittivity in r²SCAN from our DFT code. It's multiplied by 1.01 in HSE06 and 0.92 in PBEsol, as fitted to their distant force constants.", "Its third- and fourth-order constants were fitted to the forces in small, randomly shaken supercells, in r²SCAN and in PBEsol. HSE06 has no fit of its own. It takes r²SCAN's, with the third order multiplied by 0.99, the ratio of the two methods' cubic forces in one shaken supercell.", "The conductivity is the lattice's alone, with three-phonon, four-phonon and natural isotope scattering, and is a mean over directions unless one is named. Relaxation times were summed over a mesh of 2,535 wavevectors, except in the three lowest branches, which our own script summed over 6,000 distinct ones that crowd towards Γ. There the three- and four-phonon rates are interpolated, with the three-phonon ones near Γ calculated on meshes two and four times as fine. For longer waves than were calculated, both are taken to fall as the square of the frequency. What the full solution of the Boltzmann equation adds to the relaxation times' result was taken from a mesh of 441 wavevectors, and the tunnelling between branches was added."], "known_error": "This method missed our pass mark against measurements at 300 K. For 11 impurities that give few free carriers, r²SCAN's added thermal resistivity is typically off by a factor of 1.6, either way, where the mark was 1.5. The worst three are off by 2.5 to 3, and the conductivity itself typically by 22%. Of 21 pairs of their samples that differ clearly, 15 are in the right order. A twelfth impurity gave no result. No oxide is in that check. It's much worse for dopants that give free carriers. For five in Si, 3C-SiC and GaN, the measured added resistivity is typically four times r²SCAN's, and can be far more, probably because the carriers' own scattering is left out. So these values aren't those of a crystal with that many free carriers. The change in the force constants is cut off beyond the nearest atoms, in every method alike. Against r²SCAN's own forces for a frozen sound wave, on ten dopants, that put the bonds' part of the scattering off by about 10% in the middle of the acoustic band, and by a typical factor of 1.5 (2.7 at worst) at the lowest frequencies tested, either way. Against published calculations of 12 defects, r²SCAN's added resistivity is within 40% for nine. For three shallow dopants it's about two to four times smaller than theirs, which we haven't explained."}, "results": {"r²SCAN": {"mean_conductivity_at_300_K_without_free_carriers_W_per_m_K": {"pure": 38.8, "1e17 per cm³": 38.8, "1e18 per cm³": 38.7, "1e19 per cm³": 37.2, "1e20 per cm³": 28.6, "1e21 per cm³": 13.9}, "defects_per_cm3_that_lower_it_by": {"a tenth": 2.7e+19, "half": 3.9e+20}, "with_1e20_defects_per_cm3": {"fall_at_300_K_percent": 26, "added_thermal_resistivity_at_300_K_m_K_per_kW": 9.3, "conductivity_at_300_K_with_part_of_the_scattering_W_per_m_K": {"the change of mass alone": 37.8, "the change of the bonds alone": 28.0}, "other_conductivities_W_per_m_K": {"across c, at 300 K": {"pure": 38.9, "with_defects": 28.7}, "along c, at 300 K": {"pure": 38.7, "with_defects": 28.3}, "at 200 K": {"pure": 76.0, "with_defects": 46.8}, "at 400 K": {"pure": 26.5, "with_defects": 21.3}, "at 600 K": {"pure": 16.7, "with_defects": 14.6}, "with boundaries that limit free paths to 20 nm, at 300 K": {"pure": 13.3, "with_defects": 10.4}, "with boundaries that limit free paths to 100 nm, at 300 K": {"pure": 22.5, "with_defects": 16.1}, "with boundaries that limit free paths to 1000 nm, at 300 K": {"pure": 32.2, "with_defects": 22.7}}, "below_which_half_of_the_heat_is_carried_by_relaxation_times_at_300_K": {"frequency_THz": {"pure": 5.1}, "free_path_nm": {"pure": 53}}, "mean_scattering_rates_of_phonons_at_300_K_per_ns": {"2 THz": {"by_the_defects": 1.7, "by_their_mass_alone": 0.03, "by_their_bonds_alone": 1.7, "in_the_pure_crystal": 33}, "3 THz": {"by_the_defects": 9.0, "by_their_mass_alone": 0.15, "by_their_bonds_alone": 9.7, "in_the_pure_crystal": 75}, "4 THz": {"by_the_defects": 44, "by_their_mass_alone": 0.49, "by_their_bonds_alone": 55, "in_the_pure_crystal": 130}, "6 THz": {"by_the_defects": 120, "by_their_mass_alone": 2.8, "by_their_bonds_alone": 160, "in_the_pure_crystal": 260}, "8 THz": {"by_the_defects": 200, "by_their_mass_alone": 12, "by_their_bonds_alone": 210, "in_the_pure_crystal": 360}, "12 THz": {"by_the_defects": 230, "by_their_mass_alone": 20, "by_their_bonds_alone": 230, "in_the_pure_crystal": 350}}}, "lowest_resonance": {"frequency_THz": 4.7}, "the_guest's_neighbours": [{"to": "1 O", "distance_Å": 1.56, "stretching_constant_eV_per_Å2": 10.7}, {"to": "1 O", "distance_Å": 1.58, "stretching_constant_eV_per_Å2": 8.7}, {"to": "1 O", "distance_Å": 1.65, "stretching_constant_eV_per_Å2": 4.5}, {"to": "1 O", "distance_Å": 1.71, "stretching_constant_eV_per_Å2": 4.3}, {"to": "1 O", "distance_Å": 2.44, "stretching_constant_eV_per_Å2": 1.5}, {"to": "1 O", "distance_Å": 2.54, "stretching_constant_eV_per_Å2": 1.3}], "Al's_neighbours_in_the_pure_crystal": [{"to": "3 O", "distance_Å": 1.85, "stretching_constant_eV_per_Å2": 6.7}, {"to": "3 O", "distance_Å": 1.97, "stretching_constant_eV_per_Å2": 1.5}], "principal_stiffnesses_against_moving_that_atom_alone_eV_per_Å2": {"Be": [12.2, 15.4, 26.1], "Al in the pure crystal": [20.3, 23.0, 23.0]}}, "HSE06": {"mean_conductivity_at_300_K_without_free_carriers_W_per_m_K": {"pure": 36.7, "1e17 per cm³": 36.7, "1e18 per cm³": 36.5, "1e19 per cm³": 35.2, "1e20 per cm³": 27.3, "1e21 per cm³": 13.5}, "defects_per_cm3_that_lower_it_by": {"a tenth": 2.8e+19, "half": 4.2e+20}, "with_1e20_defects_per_cm3": {"fall_at_300_K_percent": 25, "added_thermal_resistivity_at_300_K_m_K_per_kW": 9.3, "conductivity_at_300_K_with_part_of_the_scattering_W_per_m_K": {"the change of mass alone": 35.7, "the change of the bonds alone": 26.9}, "other_conductivities_W_per_m_K": {"across c, at 300 K": {"pure": 36.7, "with_defects": 27.5}, "along c, at 300 K": {"pure": 36.6, "with_defects": 27.1}, "at 200 K": {"pure": 71.3, "with_defects": 44.7}, "at 400 K": {"pure": 25.2, "with_defects": 20.4}, "at 600 K": {"pure": 15.9, "with_defects": 14.0}, "with boundaries that limit free paths to 20 nm, at 300 K": {"pure": 12.9, "with_defects": 10.1}, "with boundaries that limit free paths to 100 nm, at 300 K": {"pure": 21.5, "with_defects": 15.6}, "with boundaries that limit free paths to 1000 nm, at 300 K": {"pure": 30.5, "with_defects": 21.8}}, "below_which_half_of_the_heat_is_carried_by_relaxation_times_at_300_K": {"frequency_THz": {"pure": 5.1}, "free_path_nm": {"pure": 51}}, "mean_scattering_rates_of_phonons_at_300_K_per_ns": {"2 THz": {"by_the_defects": 1.8, "by_their_mass_alone": 0.031, "by_their_bonds_alone": 1.8, "in_the_pure_crystal": 35}, "3 THz": {"by_the_defects": 9.3, "by_their_mass_alone": 0.16, "by_their_bonds_alone": 9.9, "in_the_pure_crystal": 80}, "4 THz": {"by_the_defects": 40, "by_their_mass_alone": 0.51, "by_their_bonds_alone": 48, "in_the_pure_crystal": 140}, "6 THz": {"by_the_defects": 130, "by_their_mass_alone": 2.9, "by_their_bonds_alone": 160, "in_the_pure_crystal": 280}, "8 THz": {"by_the_defects": 200, "by_their_mass_alone": 13, "by_their_bonds_alone": 210, "in_the_pure_crystal": 380}, "12 THz": {"by_the_defects": 240, "by_their_mass_alone": 21, "by_their_bonds_alone": 240, "in_the_pure_crystal": 380}}}, "lowest_resonance": {"frequency_THz": 4.8}, "the_guest's_neighbours": [{"to": "1 O", "distance_Å": 1.56, "stretching_constant_eV_per_Å2": 10.6}, {"to": "1 O", "distance_Å": 1.58, "stretching_constant_eV_per_Å2": 9.2}, {"to": "1 O", "distance_Å": 1.65, "stretching_constant_eV_per_Å2": 4.9}, {"to": "1 O", "distance_Å": 1.71, "stretching_constant_eV_per_Å2": 4.5}, {"to": "1 O", "distance_Å": 2.42, "stretching_constant_eV_per_Å2": 1.2}, {"to": "1 O", "distance_Å": 2.51, "stretching_constant_eV_per_Å2": 1.0}], "Al's_neighbours_in_the_pure_crystal": [{"to": "3 O", "distance_Å": 1.85, "stretching_constant_eV_per_Å2": 6.4}, {"to": "3 O", "distance_Å": 1.97, "stretching_constant_eV_per_Å2": 1.4}], "principal_stiffnesses_against_moving_that_atom_alone_eV_per_Å2": {"Be": [12.5, 16.1, 26.9], "Al in the pure crystal": [19.9, 22.7, 22.7]}}, "PBEsol": {"mean_conductivity_at_300_K_without_free_carriers_W_per_m_K": {"pure": 35.9, "1e17 per cm³": 35.9, "1e18 per cm³": 35.7, "1e19 per cm³": 34.4, "1e20 per cm³": 26.3, "1e21 per cm³": 12.7}, "defects_per_cm3_that_lower_it_by": {"a tenth": 2.6e+19, "half": 3.8e+20}, "with_1e20_defects_per_cm3": {"fall_at_300_K_percent": 27, "added_thermal_resistivity_at_300_K_m_K_per_kW": 10, "conductivity_at_300_K_with_part_of_the_scattering_W_per_m_K": {"the change of mass alone": 35.0, "the change of the bonds alone": 25.8}, "other_conductivities_W_per_m_K": {"across c, at 300 K": {"pure": 36.1, "with_defects": 26.6}, "along c, at 300 K": {"pure": 35.5, "with_defects": 25.8}, "at 200 K": {"pure": 69.5, "with_defects": 42.5}, "at 400 K": {"pure": 24.7, "with_defects": 19.8}, "at 600 K": {"pure": 15.6, "with_defects": 13.6}, "with boundaries that limit free paths to 20 nm, at 300 K": {"pure": 12.7, "with_defects": 9.89}, "with boundaries that limit free paths to 100 nm, at 300 K": {"pure": 21.2, "with_defects": 15.1}, "with boundaries that limit free paths to 1000 nm, at 300 K": {"pure": 29.9, "with_defects": 21.1}}, "below_which_half_of_the_heat_is_carried_by_relaxation_times_at_300_K": {"frequency_THz": {"pure": 5.0}, "free_path_nm": {"pure": 49}}, "mean_scattering_rates_of_phonons_at_300_K_per_ns": {"2 THz": {"by_the_defects": 2.1, "by_their_mass_alone": 0.034, "by_their_bonds_alone": 2.1, "in_the_pure_crystal": 36}, "3 THz": {"by_the_defects": 12, "by_their_mass_alone": 0.17, "by_their_bonds_alone": 13, "in_the_pure_crystal": 81}, "4 THz": {"by_the_defects": 96, "by_their_mass_alone": 0.56, "by_their_bonds_alone": 120, "in_the_pure_crystal": 140}, "6 THz": {"by_the_defects": 150, "by_their_mass_alone": 3.3, "by_their_bonds_alone": 180, "in_the_pure_crystal": 280}, "8 THz": {"by_the_defects": 200, "by_their_mass_alone": 15, "by_their_bonds_alone": 210, "in_the_pure_crystal": 360}, "12 THz": {"by_the_defects": 240, "by_their_mass_alone": 23, "by_their_bonds_alone": 240, "in_the_pure_crystal": 380}}}, "lowest_resonance": {"frequency_THz": 4.3}, "the_guest's_neighbours": [{"to": "1 O", "distance_Å": 1.57, "stretching_constant_eV_per_Å2": 10.3}, {"to": "1 O", "distance_Å": 1.59, "stretching_constant_eV_per_Å2": 9.0}, {"to": "1 O", "distance_Å": 1.65, "stretching_constant_eV_per_Å2": 5.0}, {"to": "1 O", "distance_Å": 1.71, "stretching_constant_eV_per_Å2": 4.7}, {"to": "1 O", "distance_Å": 2.43, "stretching_constant_eV_per_Å2": 1.5}, {"to": "1 O", "distance_Å": 2.56, "stretching_constant_eV_per_Å2": 1.4}], "Al's_neighbours_in_the_pure_crystal": [{"to": "3 O", "distance_Å": 1.86, "stretching_constant_eV_per_Å2": 6.4}, {"to": "3 O", "distance_Å": 1.97, "stretching_constant_eV_per_Å2": 1.6}], "principal_stiffnesses_against_moving_that_atom_alone_eV_per_Å2": {"Be": [12.1, 15.2, 25.6], "Al in the pure crystal": [19.0, 21.7, 21.7]}}}, "agreement": "At 300 K, 1e20 of these defects per cm³ lower the mean conductivity by 26% in r²SCAN, 25% in HSE06 and 27% in PBEsol. So the methods agree closely on the added resistivity, whose largest value is 1.09 times the smallest. Beside that of the Al that it replaces, the guest's mean stiffness is 19% lower in r²SCAN, 15% lower in HSE06 and 15% lower in PBEsol. In every method the change of the bonds alone scatters more than that of mass. The lowest resonance is at 4.7 THz in r²SCAN, 4.8 THz in HSE06 and 4.3 THz in PBEsol.", "structure": {"host": {"cell_in_Å": {"r²SCAN": {"a": 4.754, "c": 12.98}, "HSE06": {"a": 4.751, "c": 12.973}, "PBEsol": {"a": 4.773, "c": 13.008}}, "sites_in_r²SCAN": [["Al", "12c", 0.0, 0.0, 0.1482], ["O", "18e", 0.3063, 0.0, 0.25]], "starting_structure": "a measured one from the Crystallography Open Database"}, "the_guest's_place_in_r²SCAN_as_fractions_of_the_cell": [0.831, 0.855, 0.135], "nearby_atoms_in_r²SCAN_in_Å_from_the_guest_with_x_along_a_and_y_in_the_plane_of_a_and_b": [["Be", 0.0, 0.0, 0.0], ["O", -1.24, 0.67, -0.66], ["O", 1.13, -0.9, -0.65], ["O", -0.26, -0.65, 1.5], ["O", 0.84, 1.38, 0.56], ["Al", 0.48, -2.2, 0.67], ["O", -0.18, 1.92, 1.49], ["O", -1.01, -2.13, -0.66], ["O", 1.86, 0.86, 1.51], ["Al", -1.96, -0.8, -1.55], ["Al", -2.0, 1.95, 0.58], ["Al", 0.44, -2.16, -1.99], ["O", -0.47, -0.77, -2.83], ["Al", 0.44, 0.54, 2.96], ["Al", -1.94, -0.79, 2.34]]}, "notes": {"on all the methods": ["These values are for this defect alone, spread at random, with no clusters or precipitates. The higher concentrations may be far more than the crystal can dissolve.", "A charged defect comes with free carriers or with other defects that balance its charge, and their own scattering is left out, as is any heat that carriers conduct. For a shallow dopant, the free carriers can scatter more than the dopant does.", "The charge's pull on the ions is included only within the supercell. In 16 tests in r²SCAN, carrying it on to 11 Å by Coulomb's law typically raised the added resistivity by about 10% (from −4 to +21%), so it's probably a little low here, unless other charges screen that pull. The rates at the lowest frequencies typically rose by half, and at most nearly threefold, while some others fell. In 56 more tests it moved the lowest resonance by over 10% in about a tenth, and at most by a factor of two.", "In r²SCAN the guest has moved 0.8 Å off the site of the Al that it replaces, so it isn't a plain substitution.", "Spin–orbit coupling is left out.", "In r²SCAN, the added resistivity at 1e20 per cm³ changes by 0.3% without the finest mesh of wavevectors, by relaxation times, and by under 0.1% if the second neighbours' own force constants come from the strain alone.", "One of the pure crystal's shear moduli can be found from its long waves in two ways, which elasticity requires to agree. As speeds of sound, they differ by 7% in r²SCAN, probably from errors in the supercell's most distant force constants. ", "The pure crystal's own force constants and scattering rates were calculated once beforehand, in 304 core-hours, which the runs below leave out.", "VASP prints its BRMIX warning once in a charged cell's first, rough run, since that starts from neutral atoms' density. That one is harmless."]}, "run_times": ["r²SCAN relaxation in VASP, 2 runs (80 to 160 atoms): 638 to 1,211 s each on 16 vCPUs (AMD EPYC).", "r²SCAN force constants in VASP, 10 runs (80 to 160 atoms): 1,521 to 2,343 s each on 16 vCPUs (AMD EPYC, Intel Xeon).", "the change in the force constants, and the supercell's stability, 10 runs: 2 s each on 4 vCPUs (AMD EPYC, Intel Xeon).", "the T-matrix, and the Boltzmann equation in phono3py, 3 runs: 204 to 347 s each on 16 vCPUs (AMD EPYC, Intel Xeon).", "the scattering's phase shifts, for any resonances, 3 runs: 78 to 105 s each on 16 vCPUs (AMD EPYC, Intel Xeon).", "HSE06 relaxation in VASP (80 atoms): 1,120 s on 16 vCPUs (Intel Xeon).", "HSE06 force constants in VASP, 4 runs (80 atoms): 907 to 4,326 s each on 16 vCPUs (AMD EPYC, Intel Xeon).", "PBEsol relaxation in VASP (80 atoms): 171 s on 16 vCPUs (AMD EPYC).", "PBEsol force constants in VASP (80 atoms): 1,163 s on 16 vCPUs (AMD EPYC)."]}